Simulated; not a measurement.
{"formula": "NaBr·H2O", "space_group": "Pmma", "property": "spin–orbit splittings at the band edges", "method": {"name": "r²SCAN with spin–orbit coupling", "program": "dft", "known_error": "In our tests on 11 semiconductors with no atom heavier than tellurium, r²SCAN's split-off energies were typically 5% under the measured ones (in Carrier and Wei, arXiv:cond-mat/0403409), while its gaps are usually too narrow, and its spin splittings have had only one test against measurement (Sakano et al., arXiv:1205.3005)."}, "notes": ["The bands, and so the gap, were made self-consistent with spin–orbit coupling, with no atom moved.", "The crystal has an inversion, which with time reversal keeps every level twofold, so no band's spins are split.", "Coordinates of k are in the reciprocal axes of the conventional cell.", "The remaining notes are on the crystal's structure and ground state.", "The gap in r²SCAN+rVV10 is typically 20 to 30% too narrow, by our tests."], "values": {"r²SCAN_gap_without_the_coupling_eV": 4.96, "r²SCAN_gap_with_the_coupling_eV": 4.91, "valence_top_at": "zone-boundary point k = (0, 0.5, 0)", "conduction_bottom_at": "Γ", "valence_spin_splitting_meV": 0, "valence_spin_splitting_coefficient_α_eV_Å": 0, "conduction_spin_splitting_meV": 0, "conduction_spin_splitting_coefficient_α_eV_Å": 0}, "structure": {"cell": {"a": 6.748, "b": 4.202, "c": 5.442}, "sites": [["Na", "2a", 0, 0, 0], ["O", "2e", 0.25, 0, 0.2983], ["H", "4k", 0.25, 0.1807, 0.4108], ["Br", "2f", 0.25, 0.5, 0.7689]], "relaxed_in": "r²SCAN+rVV10", "starting_structure": "a calculated one, made by putting other elements into a structure from the Materials Project or the Crystallography Open Database and relaxing it with the learned potential PET-OMat"}, "ground_state": {"method": "r²SCAN+rVV10", "program": "dft", "energy_above_hull_meV_per_atom": 6, "magnetic_order": "none"}, "notes_on_the_results": {"notes": ["Without the coupling, neither edge is a threefold level that lies clear of the other bands, so no split-off energy is given."]}, "run_times": {"this_property": ["r²SCAN single point, 2 runs (10 atoms): 11 s (72 k-points) and 11 s (240 k-points) on 4 vCPUs (Intel Xeon).", "r²SCAN single point with band energies, 2 runs (10 atoms, 72 k-points): 10 s (bands at 89 k-points) and 11 s (bands at 8 k-points) on 4 vCPUs (Intel Xeon).", "r²SCAN+SOC single point with band energies (10 atoms, 72 k-points, with a search for the band edges over many further k-points): 5 s on 16 vCPUs (AMD EPYC).", "Together these used 4.2 vCPU-minutes."]}}